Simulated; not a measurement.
{"formula": "La2RuZnC", "space_group": "P4/mmm", "property": "Bader charges", "method": {"name": "r²SCAN, with Bader's analysis of the density", "program": "our DFT code", "known_error": "In our tests on over 100 crystals, our DFT code's and VASP's mean charges of an element differed by 0.01 e in the median, and by about 0.3 e at most, in perchlorates, where our DFT code's match a calculation with all the electrons."}, "notes": ["A Bader charge is not an oxidation state: in a salt it's usually smaller, and in an alloy it also counts how the atoms share the space.", "Our own script averages the atoms' charges, and gives any maximum of the density on a bond between two like atoms of a non-metal or metalloid to those atoms.", "Electrons between the atoms, as in an electride, count as an atom's unless the density has a maximum there."], "structure": {"cell": {"a": 5.336, "c": 3.895}, "sites": [["La", "2e", 0, 0.5, 0.5], ["Ru", "1a", 0, 0, 0], ["Zn", "1c", 0.5, 0.5, 0], ["C", "1b", 0, 0, 0.5]], "relaxed_in": "r²SCAN", "starting_structure": "a calculated one from the Alexandria database"}, "values": {"mean_charges_e": {"La": 1.45, "Ru": -0.58, "Zn": -0.9, "C": -1.43}, "mean_basin_volumes_Å3": {"La": 23.1, "Ru": 25.0, "Zn": 27.2, "C": 12.6}}, "ground_state": {"method": "r²SCAN", "program": "our DFT code", "energy_above_hull_meV_per_atom": 65, "magnetic_order": "none"}, "run_times": {"this_property": ["Our DFT code, r²SCAN single point with Bader charges (5 atoms, 784 k-points): 11 s on 4 vCPUs (AMD EPYC)."]}}